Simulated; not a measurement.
{"film": "amorphous In–Zn oxide (In:Zn = 2:1)", "defect": "an oxygen vacancy", "method": "Plane-wave PAW DFT in VASP 6.6.1, with the potentials In_d, Ga_d_GW, Zn, O and H, at 450 eV, in a periodic amorphous cell of about 72 metal atoms, made self-consistent at the one k-point (¼, ¼, ¼). Each run begins with a rough one in PBEsol, which in a charged cell gives a BRMIX warning, as it starts from neutral atoms. Every run is a single point at a structure that r²SCAN relaxed in our DFT code, in a cell that a learned potential had quenched. A defect's structure is a minimum from a search about one site. It needn't be the lowest there, nor its charge the stable one. The cell has one defect for about 100 O, and a uniform background cancels any charge. Its O are matched to the perfect film's by the least movement, which also names any vacant site, and a distance from the defect is from the nearest of that site and its H. r²SCAN and LAK are meta-GGAs, and HSE06 is a screened hybrid. A quadrupole coupling, as NMR sees it, is C_Q = eQV_zz/h, where V_zz is the largest principal value in size of the electric field gradient at the nucleus, with the atoms at rest and no spin. η is that tensor's asymmetry, from 0 to 1, and near 1 the sign of C_Q means little. Q is 2.85783 for ²H, −25.58 for ¹⁷O, 772 for ¹¹⁵In, 107 for ⁷¹Ga and 122 for ⁶⁷Zn, in mb (Pyykkö, Mol. Phys. 116, 1328, 2018), the last good to 8%. The cores are frozen, so their polarisation is left out. The atoms described are any H, any hydroxyl's O, the nearest metal to any H on metal and, where electrons are trapped, the nearby metal or pair of metals whose spheres gain most s electrons in r²SCAN. Beside an H, those must also match the metals that hold the electrons in our DFT code. If that leaves no O or no metal, the most changed one is added, which is that within 4 Å whose 1s level the defect moves most, up or down. In, Ga and Zn count as bonded to O within 2.65, 2.35 and 2.5 Å, and to H within 2.45, 2.2 and 2.25, and H to O within 1.3.", "film's_making": "The film is modelled by 8 cubic, periodic and stoichiometric cells of 168 atoms, with no surface and no hydrogen of their own. A learned potential cooled each from a melt, at 30 K/ps from 1,900 to 700 K, at no pressure. Most compositions were cooled more slowly, but those like this one then tend to crystallise. r²SCAN relaxed the cells to zero pressure, though a cube keeps a shear stress of about 1 GPa, and aged them: it put a vacancy (neutral, and +2) or a proton at each O, or a hydride beside each metal atom, relaxed, undid that and relaxed again, and kept any form that was over 0.04 eV lower with no O–O or metal–metal bond. A wider search can still find lower ones. A sputtered or ALD film isn't made so, and its structure may differ.", "known_errors": "Against PySCF's r²SCAN with all electrons in 11 small molecules, the gradients at In, Ga and Zn were on average 10 to 12% too small with the usual potentials, and 2 to 4% with semicore ones, which free the next s and p shells. With either they were about 4% too small at O, and 3% too large at H. In four cells of amorphous InGaZnO₄, semicore potentials raised In's by 10%, Ga's by 9% and Zn's by 4%. No value here is corrected for that. In five defects' cells with the usual potentials, a cutoff of 600 eV or four k-points moved an element's in r²SCAN by under 1% on average. No larger cell was tried, and no second code has repeated a film.", "lab_check": "Against seven measured couplings of Zn, Ga and O in crystalline oxides and hydroxides, r²SCAN's median miss was 20%, which misses our bar of 15%, LAK's 20% and HSE06's 18%. r²SCAN's were 20 to 26% too small at three Ga, 43% at the one Zn, and up to 17% too large at three O. With semicore potentials, which we tried afterwards, its median miss was 18%. We found none at In or H, or in a film.", "series": "Quadrupole couplings: oxygen vacancies in amorphous In–Zn oxide (In:Zn = 2:1)", "cell": {"name": "cell 8, site 113", "atoms_with_no_defect": "In48 Zn24 O96", "side_Å": 13.08, "film's_density_g/cm³": 6.48}, "charge": "0", "metals_about_the_vacant_site_in_the_perfect_film": "In3Zn", "atoms_within_4_Å_of_the_defect_or_described_below,_by_their_numbers_in_this_cell,_xyz_in_Å": "the vacant site: 0.00 0.00 0.00; In 26: 1.15 -0.96 0.53; In 15: -2.00 -0.19 0.67; In 40: 0.69 1.94 1.16; O 87: -1.35 1.65 1.53; Zn 51: -0.87 1.98 -1.59; O 104: 2.53 1.00 0.31; O 137: 0.98 0.41 2.57; O 130: -2.33 0.71 -1.37; O 131: 0.69 2.75 -0.81; O 121: 0.07 -1.42 -2.76; O 72: -2.35 -2.06 -0.41; O 88: -1.83 -1.27 2.44; O 80: 2.62 -2.28 -0.07; O 166: 0.79 -2.61 2.24; In 21: -1.13 -2.91 -1.91; In 1: -0.42 -0.62 3.72; O 129: -0.47 1.62 -3.50", "about_this_form": ["In r²SCAN this form's highest filled level lies over the conduction edge or within 0.3 eV of it, so in a larger cell the band may take its electrons."], "nuclei": [{"nucleus": "¹⁷O of atom 87", "is": "the most changed O within 4 Å", "neighbours_(and_how_many_O_each_metal_has)": "In at 2.07 Å (5 O), In at 2.10 Å (5 O), In at 2.13 Å (5 O)", "from_the_defect_Å": 2.63, "in_the_perfect_film": "In at 2.08 Å (5 O), In at 2.12 Å (6 O), In at 2.18 Å (6 O)", "moved_from_there_Å": 0.3, "in_the_perfect_film_in_r²SCAN": {"C_Q_MHz": 3.11, "η": 0.7}, "C_Q_MHz": {"r²SCAN": 4.53, "LAK": 4.15, "HSE06": 4.76}, "η": {"r²SCAN": 0.44, "LAK": 0.42, "HSE06": 0.44}}, {"nucleus": "¹¹⁵In of atom 26", "is": "a metal with a share of the trapped electrons", "neighbours": "O at 2.07, 2.40, 2.41 and 2.46 Å; nearest metal In at 3.00 Å", "from_the_defect_Å": 1.59, "in_the_perfect_film": "O at 2.03, 2.14, 2.20, 2.23, 2.23 and 2.61 Å; nearest metal In at 3.02 Å", "moved_from_there_Å": 0.68, "s_electrons_gained_in_r²SCAN": 0.22, "in_the_perfect_film_in_r²SCAN": {"C_Q_MHz": -283, "η": 0.61}, "C_Q_MHz": {"r²SCAN": -429, "LAK": -435, "HSE06": -462}, "η": {"r²SCAN": 0.13, "LAK": 0.11, "HSE06": 0.13}}], "other_atoms_within_4_Å": {"columns": "the atom (and its neighbours), its distance from the defect in Å, C_Q in MHz in the perfect film in r²SCAN, the same here in r²SCAN, LAK and HSE06, and η here in r²SCAN", "rows": ["In 15 (5 O, was 6 O) 2.12 47 193 184 199 0.22", "In 40 (5 O, was 6 O) 2.36 -138 228 225 238 0.52", "Zn 51 (4 O) 2.68 30.9 35.4 36.1 35.5 0.59", "O 104 (In4) 2.74 2.17 1.62 1.46 1.84 0.37", "O 137 (In4) 2.78 1.85 3.08 2.83 3.28 0.56", "O 130 (In2Zn2) 2.80 1.89 2.45 2.31 2.55 0.46", "O 131 (In3Zn) 2.95 -1.95 -1.29 -1.24 -1.32 0.62", "O 121 (In3) 3.10 3.84 3.82 3.49 4.09 0.34", "O 72 (In3Zn) 3.15 -2.54 -2.39 -2.26 -2.57 0.97", "O 88 (In2Zn) 3.30 3.95 5.11 4.62 5.37 0.47", "O 80 (In2Zn) 3.48 4.61 4.49 4.11 4.76 0.19", "O 166 (In3Zn) 3.53 -1.66 -1.35 -1.21 -1.42 0.29", "In 21 (5 O) 3.66 214 198 195 209 0.50", "In 1 (4 O) 3.79 241 -252 -250 -267 0.92", "O 129 (In2Zn2) 3.89 1.58 -1.05 -1.03 -1.10 0.52"]}, "run_times": ["r²SCAN ground state, with core levels and field gradients, in VASP, 2 runs (167 to 168 atoms): 711 to 753 s each on 16 vCPUs (AMD EPYC).", "LAK ground state, with core levels and field gradients, in VASP (167 atoms): 721 s on 16 vCPUs (Intel Xeon).", "HSE06 ground state, with core levels and field gradients, in VASP (167 atoms): 2,712 s on 16 vCPUs (Intel Xeon)."]}